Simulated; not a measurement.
{"formula": "Pt3In2", "space_group": "P6_3/mmc", "property": "relaxed structure and formation energy", "method": {"name": "r²SCAN", "program": "our DFT code", "known_error": "On alloys and other crystals with few anions or none in our tests, it missed measured formation enthalpies by 0.05 eV per atom and volumes by 1.5% on average."}, "notes": ["A learned potential took the relaxation's first steps, and DFT finished it. No distortion of lower symmetry was looked for, except any that an order of spins or orbitals brings, so the crystal may be unstable against one.", "The values with spin–orbit coupling rest on a further run, with no atom moved. All the others leave it out. In our tests on six compounds, our DFT code and VASP differed by 0.01 eV per atom on average in the coupling's effect on the formation energy.", "The hull is built from a list of measured and predicted phases of these elements, in the same method. Most of those were relaxed by a learned potential and then loosely by DFT, which in a few left the potential's cell as it was.", "In our tests the cohesive energies of 22 transition metals missed by 0.4 eV per atom on average, and a compound carries its elements' errors in proportion.", "The states at the Fermi level are averaged over about 0.1 eV.", "A label such as In1 counts that element's sites, in the structure's order.", "The formation energy is relative to fcc Pt and tetragonal In.", "Our list of phases has no other structure of this formula, so none was compared."], "structure": {"cell": {"a": 5.613, "c": 13.825}, "sites": [["Pt", "12k", 0.1657, 0.3314, 0.0905], ["In", "2b", 0, 0, 0.25], ["In", "2c", "1/3", "2/3", 0.25], ["In", "4f", "1/3", "2/3", 0.5824]], "relaxed_in": "r²SCAN", "before_relaxation": {"source": "a calculated one from the Materials Project", "space_group": "P6_3/mmc", "cell": {"a": 5.618, "c": 13.849}, "sites": [["Pt", "12k", 0.1658, 0.3316, 0.0906], ["In", "2b", 0, 0, 0.25], ["In", "2c", "1/3", "2/3", 0.25], ["In", "4f", "1/3", "2/3", 0.5824]]}}, "values": {"formation_energy_eV_per_atom": -0.583, "energy_above_hull_meV_per_atom": 0, "cohesive_energy_eV_per_atom": 4.95, "band_gap_eV": 0.0, "states_at_fermi_level_per_eV_per_atom": 0.14, "unenhanced_sommerfeld_coefficient_mJ_per_K2_per_mol_of_atoms": 0.34, "density_g_per_cm3": 14.35, "volume_Å3_per_atom": 18.86, "magnetic_order": "none", "formation_energy_with_spin_orbit_eV_per_atom": -0.543, "band_gap_with_spin_orbit_eV": 0.0, "states_at_fermi_level_with_spin_orbit_per_eV_per_atom": 0.16, "dimensions_of_bonding": 3, "is_polar": false, "nearest_neighbours_Å": {"Pt–In": 2.73}, "neighbours": {"Pt": "5 In at 2.73 to 2.89 Å and 6 Pt (2 at 2.79, 2 at 2.82 and 2 at 2.98 Å)", "In1": "6 Pt at 2.73 Å and 3 In at 3.24 Å", "In2": "6 Pt at 2.74 Å and 3 In at 3.24 Å", "In3": "9 Pt (6 at 2.81 and 3 at 2.89 Å)"}, "lowest_mixture_of_other_formulas": [{"formula": "PtIn", "space_group": "P6_3/mmc", "share_of_atoms": 0.6, "formation_energy_eV_per_atom": -0.626, "structure_is_from": "OQMD"}, {"formula": "Pt3In", "space_group": "Pm-3m", "share_of_atoms": 0.4, "formation_energy_eV_per_atom": -0.433, "structure_is_from": "the Materials Project"}], "energy_above_that_mixture_meV_per_atom": -34}, "measured": ["The measured Debye temperature is 254 K, from the low-temperature heat capacity, on a polycrystal (McGuire et al., arXiv:2305.06491, 2023).", "The measured Sommerfeld coefficient is 2 ± 0.2 mJ/K² per mole of formula units, from the low-temperature heat capacity, on a polycrystal (McGuire et al., arXiv:2305.06491, 2023).", "Measured: Sommerfeld coefficient 0.4 mJ/(K² mol of atoms) (give or take 0.2, from the low-temperature heat capacity, on a polycrystal)."], "notes_on_the_results": {"notes": ["The relaxed crystal is itself among the listed phases, one from the Materials Project, and the Materials Project or the COD lists a sample in its space group.", "No lower state came from starting with parallel spins.", "Its electrons could fill whole bands, but these overlap the next by at least 0.77 eV."]}, "run_times": {"relaxation_and_ground_state": ["Our DFT code, r²SCAN single point, 2 runs (20 atoms): 18 s (147 k-points, light settings) and 59 s (32 k-points, spin-polarised) on 4 vCPUs (Intel Xeon).", "Our DFT code, r²SCAN single point, 3 runs (20 atoms): from 10 s to 37 s (both of those: 147 k-points, spin-polarised, light settings) on 16 vCPUs (AMD EPYC), summing to 68 s.", "Our DFT code, r²SCAN relaxation (20 atoms, 147 k-points, 5 steps): 41 s on 16 vCPUs (AMD EPYC).", "Our DFT code, r²SCAN single point with band energies, 4 runs (20 atoms, 147 k-points): from 10 s (bands at 39 k-points) to 44 s (bands at 186 k-points) on 16 vCPUs (AMD EPYC), summing to 80 s.", "Our DFT code, r²SCAN single point with density of states (20 atoms, 75 k-points, 600-point k-mesh for the density of states): 10 s on 16 vCPUs (AMD EPYC).", "Our DFT code, r²SCAN+SOC single point with density of states (20 atoms, 75 k-points, 600-point k-mesh for the density of states): 7.7 min on 16 vCPUs (AMD EPYC).", "Together these used 3.0 vCPU-hours."]}}